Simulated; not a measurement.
{"formula": "Tb7MnI12", "space_group": "R-3", "property": "lattice thermal conductivity", "of": {"temperature_K": 300}, "method": {"name": "the phonons' Boltzmann equation with three-phonon, four-phonon and isotope scattering but none by spins, and wave-like tunnelling between branches, on forces from r²SCAN+rVV10", "program": "Our DFT code, phono3py 4.13 and FourPhonon 1.3, with our own scripts for the force constants", "known_error": "In our test of r²SCAN near 300 K on 44 crystals that are bonded in three dimensions, it lay typically 13% above single crystals' measured values and 50% above polycrystals', and one in ten was off by a factor of 2. None of those was a metal or a magnet, or held hydrogen."}, "notes": ["The crystal is taken as perfectly ordered, and any mixing of its elements on one kind of site, as in a solid solution, would usually lower the conductivity, and greatly if their masses differ widely.", "The conductivity is a mean over directions, for the perfect lattice as it is at 0 K, whether or not that survives to this temperature.", "The forces are those of the antiferromagnetic state that was calculated, at 0 K. Heat that the spins carry is left out, and so is their scattering of phonons. That scattering would lower the lattice's part, above all where the spins are disordered. In our test at 300 K, MnF₂, MnO and MnTe, and NiO and Fe₂O₃ with a U, came out at 0.7 to 1.4 times their measured conductivities, but Cr₂O₃ at 3.4 times.", "The strongest bonds set the cubic forces' share, which says little of a loosely held atom.", "The carriers' medians are weighted by the heat that each mode carries, and that of the free path needn't be the product of the other two. These medians follow whichever modes still carry the heat, so more scattering can raise them.", "Branches are counted from the lowest at each wavevector.", "The phonons' mesh has 375 wavevectors, and a listed mode's share of the heat is that of all its equivalent wavevectors together. The modes nearest Γ also stand for the longer waves that the mesh misses, so their shares, and those of the lowest frequencies, depend on the mesh.", "Tunnelling between branches is in the conductivity, and is left out of the shares of the heat and of the medians.", "The 4f levels of Tb, which scatter phonons and hold heat in a real crystal, are left out.", "An element's sites are numbered in the order in which the structure lists them.", "The heat capacity and the diffusivity too are the vibrations' alone.", "Wavevectors q are in the reciprocal axes of the conventional cell. After ≡ comes the shortest equivalent one.", "Our tests of these vibrations against measurement had no crystal with a partly filled 4f shell in the core.", "The values leave out spin–orbit coupling.", "The remaining notes are on the crystal's structure and ground state.", "Tb is calculated as trivalent, with its 4f electrons held in the core, so their moment and levels are left out. Its PAW file is pslibrary's, regenerated with an added f projector that was set by agreement with VASP.", "The ground state leaves out spin–orbit coupling, which may narrow or close its gap.", "Without a U, the gap in r²SCAN+rVV10 of a compound with moments on an open d shell can be several times too narrow.", "r²SCAN+rVV10 can choose the wrong magnetic order, or give one to a crystal that really has none."], "caution": "Some of these results are doubtful; see the notes after them.", "structure": {"cell": {"a": 15.415, "c": 10.676}, "sites": [["Tb", "3a", 0, 0, 0], ["Tb", "18f", 0.0445, 0.1609, 0.3579], ["Mn", "3b", 0, 0, 0.5], ["I", "18f", 0.016, 0.5874, 0.1601], ["I", "18f", 0.0508, 0.1823, 0.8401]], "relaxed_in": "r²SCAN+rVV10", "starting_structure": "a calculated one from the Materials Project"}, "values": {"conductivity_W_per_m_K": 0.66, "conductivity_by_axis_W_per_m_K": {"a": 0.68, "b": 0.68, "c": 0.61}, "isotopically_pure_conductivity_W_per_m_K": 0.66, "conductivity_in_100_nm_grains_W_per_m_K": 0.5, "frequency_below_which_heat_is_carried_in_100_nm_grains_cm-1": {"50%": 23, "90%": 85}, "percent_of_heat_by_the_lowest_three_branches_in_100_nm_grains": 72, "lattice_thermal_diffusivity_mm2_per_s": 0.59, "isochoric_heat_capacity_MJ_per_m3_K": 1.11, "heat_carriers": {"median_free_path_nm": 24, "median_speed_km_per_s": 1.4, "median_lifetime_ps": 17, "percent_of_heat_capacity_that_carries_half_the_heat": 0.68}, "frequency_below_which_heat_is_carried_cm-1": {"50%": 20, "90%": 64}, "percent_of_heat_by_frequency_cm-1": {"0 to 20": 47, "20 to 40": 38, "40 to 60": 5, "60 to 80": 3, "80 to 100": 2, "100 to 120": 3, "over 120": 2}, "percent_of_heat_by_branch": {"1": 28, "2": 26, "3": 26, "4": 2, "5": 1, "6": 1, "7 to 60": 16}, "modes_that_carry_the_most_heat": [{"branch": 3, "at": "q = (1/5, 0, 0)", "equivalent_wavevectors": 6, "frequency_cm-1": 13, "speed_km_per_s": 2.6, "lifetime_ps": 52, "percent_of_heat": 8.6}, {"branch": 1, "at": "q = (1/5, 0, 0)", "equivalent_wavevectors": 6, "frequency_cm-1": 7, "speed_km_per_s": 1.6, "lifetime_ps": 96, "percent_of_heat": 5.9}, {"branch": 2, "at": "q = (1/5, 0, 0)", "equivalent_wavevectors": 6, "frequency_cm-1": 8, "speed_km_per_s": 1.7, "lifetime_ps": 68, "percent_of_heat": 4.8}, {"branch": 1, "at": "q = (1/5, 0, 1/5)", "equivalent_wavevectors": 6, "frequency_cm-1": 11, "speed_km_per_s": 1.4, "lifetime_ps": 55, "percent_of_heat": 2.8}, {"branch": 3, "at": "q = (1/5, 1/5, 0)", "equivalent_wavevectors": 6, "frequency_cm-1": 22, "speed_km_per_s": 2.4, "lifetime_ps": 22, "percent_of_heat": 2.5}, {"branch": 3, "at": "q = (0, 1/5, 1/5)", "equivalent_wavevectors": 6, "frequency_cm-1": 19, "speed_km_per_s": 2.2, "lifetime_ps": 17, "percent_of_heat": 2.2}, {"branch": 3, "at": "q = (1/5, 0, 1/5)", "equivalent_wavevectors": 6, "frequency_cm-1": 20, "speed_km_per_s": 2.4, "lifetime_ps": 14, "percent_of_heat": 2.2}, {"branch": 1, "at": "q = (1/5, 1/5, 0)", "equivalent_wavevectors": 6, "frequency_cm-1": 12, "speed_km_per_s": 1.3, "lifetime_ps": 50, "percent_of_heat": 1.8}], "heat_capacity_weighted_anharmonic_linewidth_percent_of_frequency": 2.1, "cubic_forces_at_classical_thermal_displacements_percent_of_harmonic": 21, "four_phonon_percent_of_heat_carrying_phonons_scattering": 8, "tunnelling_percent_of_conductivity": 13}, "ground_state": {"method": "r²SCAN+rVV10", "program": "our DFT code", "energy_above_hull_meV_per_atom": 3, "magnetic_order_without_4f_moments": "antiferromagnetic"}, "notes_on_the_results": {"notes": ["The force constants were fitted to the forces in 36 randomly displaced supercells, without the long-range forces of Born charges, which couldn't be calculated.", "The conductivity would be 8% higher without four-phonon scattering, and 1% higher in the relaxation-time approximation.", "Our own correction for the longest sound waves, which phono3py's mesh samples poorly, gives 12% of the conductivity.", "The grains' walls are taken to scatter every phonon. The conductivity in grains includes 0.09 W/(m K) of tunnelling, which was calculated again with the walls' scattering added to the modes' widths.", "Tunnelling isn't calculated again for the mean values without four-phonon scattering and with one isotope of each element, but is held at 0.09 W/(m K).", "By the fitted force constants, the lowest optical mode at Γ is 36 cm⁻¹, with 50% of its kinetic energy on I (47% on I2) and 49% on Tb (41% on Tb1); and the lowest mode of the waves that double the cell, at q = (0, 1/2, 1) ≡ (1/2, 1/2, 0), is 24 cm⁻¹, with 50% of its kinetic energy on I (35% on I2 and 15% on I1) and 48% on Tb (34% on Tb2 and 14% on Tb1). Under 40 cm⁻¹ the fit can be off by tens of cm⁻¹, and can hide a weak instability. A mode can be low because its atoms are heavy, so these shares needn't show which atom is held most loosely.", "A separate calculation of its harmonic spectrum, by frozen waves, found no imaginary mode at its own wavevectors."]}, "run_times": {"this_property": ["Drawing of randomly displaced supercells: 3 s on 4 vCPUs (AMD EPYC).", "Our DFT code, r²SCAN+rVV10 single point, 23 runs (spin-polarised): from 9.6 min (160 atoms, 6 k-points) to 30 min (200 atoms, 2×2×2 k-mesh) on 32 vCPUs (Intel Xeon), summing to 5.9 h.", "Our DFT code, r²SCAN+rVV10 single point, 17 runs (spin-polarised): from 7.9 min (120 atoms, 6 k-points) to 26 min (200 atoms, 3 k-points) on 16 vCPUs, summing to 3.9 h.", "Our DFT code, PBEsol+U single point, 3 runs (40 atoms, spin-polarised): from 27 s (2×2×2 k-mesh) to 2.0 min (32 k-points) on 16 vCPUs, summing to 3.2 min.", "Our DFT code, PBEsol+U search for the lowest filling of the orbitals (40 atoms, 4 k-points, spin-polarised, light settings): 90 s on 4 vCPUs (Intel Xeon).", "Our DFT code, PBEsol+U relaxation, 2 runs (40 atoms, spin-polarised): 3.4 min (32 k-points, 2 steps) and 11 min (3×3×3 k-mesh, 10 steps) on 16 vCPUs (Intel Xeon).", "Our DFT code, PBEsol+U single point with band energies (40 atoms, 32 k-points, bands at 41 k-points, spin-polarised): 4.9 min on 32 vCPUs (Intel Xeon).", "Our DFT code, PBEsol+U single point with band energies, 2 runs (40 atoms, 32 k-points, spin-polarised): 5.6 min (bands at 19 k-points) and 7.3 min (bands at 27 k-points) on 16 vCPUs (Intel Xeon).", "phono3py and FourPhonon, phonon Boltzmann transport with three-phonon scattering and randomly sampled four-phonon processes, after a fit of force constants to given forces (20 atoms, 375 three-phonon q-points): 5.0 min on 16 vCPUs (AMD EPYC).", "Together these used 263 vCPU-hours."]}}